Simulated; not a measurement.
{"formula": "CaYAuS3", "space_group": "Cmcm", "property": "refractive index and optical absorption", "method": {"name": "r²SCAN by independent particles, moved to HSE06's gap, without excitons, local fields, phonons or spin–orbit coupling", "program": "dft", "known_error": "In our tests on 54 crystals with direct gaps over 1.2 eV, it missed the refractive index measured below the gap by 3% on average, while Abbe numbers were about a quarter too high, and absorption near the edge was often only half the measured."}, "notes": ["If p, d or f levels of Au form a band edge, spin–orbit coupling mixes them, which can brighten a weak or forbidden transition, though not one that parity forbids, and can shrink the spread between polarisations.", "The onsets share the error of HSE06's gap. In our tests on 150 semiconductors to which it gave 1 to 4 eV, HSE06 missed the measured gap by 0.3 eV on average, and was up to about 1 eV too narrow in ionic ones.", "The remaining notes are on the crystal's structure and ground state.", "The gap in r²SCAN is typically 20 to 30% too narrow, by our tests."], "values": {"refractive_index_at_long_wavelengths": 2.6, "electronic_permittivity": 6.76, "refractive_index_at_589_nm": 2.81, "refractive_index_at_589_nm_by_polarisation": {"along a": 2.8, "along b": 2.8, "along c": 2.82}, "birefringence_at_long_wavelengths": 0.005, "birefringence_at_589_nm": 0.015, "abbe_number": null, "onset_of_direct_absorption_at_1_per_μm_eV": 2.6, "onset_above_band_gap_eV": 0.17, "onset_of_direct_absorption_at_10_per_μm_eV": 3.4, "direct_absorption_at_589_nm_per_μm": 0, "efficiency_of_an_ideal_solar_cell_0.5_μm_thick_by_direct_absorption_percent": 10.9}, "structure": {"cell": {"a": 3.908, "b": 12.927, "c": 10.347}, "sites": [["Ca", "4c", 0, 0.2416, 0.25], ["Y", "4a", 0, 0, 0], ["Au", "4c", 0, 0.5287, 0.25], ["S", "4c", 0, 0.9011, 0.25], ["S", "8f", 0, 0.3561, 0.5616]], "relaxed_in": "r²SCAN", "starting_structure": "a calculated one from the Open Quantum Materials Database"}, "ground_state": {"method": "r²SCAN", "program": "dft", "energy_above_hull_meV_per_atom": 138, "magnetic_order": "none"}, "notes_on_the_results": {"notes": ["Every transition is moved up by 0.54 eV, which makes the least direct gap 2.44 eV, as in HSE06. That is also its band gap.", "The transition across r²SCAN's least direct gap, at Γ, is weak: its Kane energy 2|p|²/m is 0.87 eV, as a mean over polarisations (0.00 along a, 0.00 along b and 2.6 along c). The first transition at that point whose mean Kane energy is 1 eV or more lies 0.35 eV higher.", "Some polarisation reaches 1 per μm at 2.48 eV, and at 2.80 eV all of them do, a spread of 0.31 eV. By axis, it is first reached at 2.59 eV along a, 2.80 eV along b and 2.48 eV along c.", "Up to 9 eV, the mean ε₂, smoothed by 0.1 eV, has a peak of 12 at 4.7 eV.", "The mean index rises by 0.2352 from 656 to 486 nm, for an Abbe number of 7.7, which doesn't count, since the crystal absorbs at or near those wavelengths.", "Sunlight (AM1.5G) offers 7.0 mA/cm² above the band gap of 2.44 eV, of which a film 500 nm thick on a mirror, with no reflection at its front, absorbs 5.6. With only the radiative loss of a perfect absorber with that gap, a film's efficiency would be 10.9%."]}, "run_times": {"this_property": ["HSE06 single point with band energies (12 atoms, 48 k-points, bands at 1 k-point): 18 s on 16 vCPUs (AMD EPYC).", "r²SCAN single point with independent-particle optics (12 atoms, 80 k-points, 40-point k-mesh for the optics, 128 bands, k·p interpolation between the k-points): 63 s on 4 vCPUs (AMD EPYC).", "r²SCAN single point with independent-particle optics (12 atoms, 80 k-points, 1 k-point for the optics, 41 empty bands): 15 s on 4 vCPUs (AMD EPYC).", "Together these used 10 vCPU-minutes."]}}